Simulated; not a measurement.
{"formula": "ScCo6Sn6", "space_group": "P6/mmm", "property": "orbital make-up of the electronic states", "method": {"name": "r²SCAN, with Löwdin's projections of the states", "program": "our DFT code", "known_error": "In our tests on 61 crystals, our DFT code and VASP agreed within 0.05 eV on a centre and 1 point on a share nine times in ten, but another choice of orbitals often changes a share by 10 to 60% of itself, and typically moves a centre by 0.1 eV, or by 0.3 for an early metal's d and 0.7 for a metal's p."}, "notes": ["Our DFT code projects the states on free atoms' orbitals, made orthogonal by Löwdin's method, and our own script averages over energy, so counts and shares are approximate.", "A shell's centre is the mean energy of the middle 80% of its filled states, over all its element's atoms, and its marks are the means around their 10% and 90% points. Its count includes its share of the bonds, so a formally empty shell has one too.", "Energies are from the Fermi level, and states are counted down to −12 eV, or −17 for Sc 3d, Sn 5s and Sn 5p. A shell may have gaps between its marks, so its centre is a mean and needn't be a level. Weight in a distant band can pull a mark far out, and the centre too.", "Densities of states are of both spins, and are converged to about 5%, except beside narrow peaks and in dips. Those at the Fermi level are averaged over about 0.1 eV, so beside a steep edge they take in its tail.", "The rest of the states lies in shells that aren't named, such as most elements' outer s, or in no orbital, as between the atoms. Most metals' empty p shells aren't projected on, so their neighbours' counts and shares take in part of that weight.", "The d shell of Sc is wide enough to take in part of the neighbours' states, so its weight in the filled states and at the Fermi level can be too high.", "These states are calculated without spin–orbit coupling, which would split Sn 5p.", "The remaining notes are on the crystal's structure and ground state.", "r²SCAN puts the magnetic metals Cr, Fe and Co too low in energy beside many of their compounds, so one that has been made can seem unstable, most of all where that element is among its competing phases. r²SCAN puts grey tin, the reference for Sn, about 0.1 eV per atom too far below white tin, the metal (against the real difference in Mehl et al., arXiv:2010.07168). So a metal's formation energy can be about 0.1 eV too high for each Sn atom, as our fit to measured intermetallics also finds, with a wide scatter. That changes its energy above the hull only where elemental Sn is a competing phase.", "r²SCAN can give a metal moments that are too large, or that the real one lacks, and can choose the wrong order."], "structure": {"cell": {"a": 5.346, "c": 8.567}, "sites": [["Sc", "1a", 0, 0, 0], ["Co", "6i", 0.5, 0, 0.2477], ["Sn", "2c", "1/3", "2/3", 0], ["Sn", "2d", "1/3", "2/3", 0.5], ["Sn", "2e", 0, 0, 0.3313]], "relaxed_in": "r²SCAN", "starting_structure": "a guess, made by putting other elements into another crystal's structure, and relaxing or resizing it with learned potentials"}, "values": {"filled_shells": {"Sc 3d": {"electrons_per_atom": 2.1, "centre_eV": -2.18, "lower_mark_eV": -6.6, "upper_mark_eV": -0.2}, "Co 3d": {"electrons_per_atom": 7.9, "centre_eV": -2.18, "lower_mark_eV": -3.9, "upper_mark_eV": -0.7}, "Sn 5s": {"electrons_per_atom": 1.4, "centre_eV": -8.09, "lower_mark_eV": -10.9, "upper_mark_eV": -3.6}, "Sn 5p": {"electrons_per_atom": 2.9, "centre_eV": -3.92, "lower_mark_eV": -8.2, "upper_mark_eV": -1.2}}, "states_at_the_fermi_level_per_eV_per_atom": 0.58, "mean_states_per_eV_per_atom_in_ranges_from_the_fermi_level": {"−1.5 to 0 eV": 0.88, "−0.3 to 0 eV": 0.55, "0 to 0.3 eV": 0.55, "0 to 1.5 eV": 0.64}, "shares_at_the_fermi_level_percent": {"Co 3d": 63, "Sc 3d": 16, "Sn 5p": 14, "Sn 5s": 3, "the rest": 4}, "states_at_the_fermi_level_per_eV_per_atom_of_its_element": {"Sc 3d": 1.2, "Co 3d": 0.79, "Sn 5s": 0.033, "Sn 5p": 0.17}}, "ground_state": {"method": "r²SCAN", "program": "our DFT code", "energy_above_hull_meV_per_atom": 90, "magnetic_order": "antiferromagnetic"}, "notes_on_the_results": {"notes": ["Within 1.5 eV of the Fermi level the density of states, per eV and atom and averaged over about 0.1 eV, is highest (1.18) at −0.60 eV. Within 1.5 eV of the Fermi level it is lowest (0.38) at +1.35 eV."]}, "run_times": {"this_property": ["Our DFT code, r²SCAN single point with density of states (26 atoms, 192 k-points, 784-point k-mesh for the density of states, spin-polarised): 5.0 min on 16 vCPUs (Intel Xeon)."]}}